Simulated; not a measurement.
{"formula": "CdGa2S4", "space_group": "I-4", "property": "second-order optical susceptibility", "method": {"name": "r²SCAN perturbation theory to third order, for the electrons at low frequency with the ions held", "program": "The DFT code, with our own scripts for the figures over directions", "known_error": "In our tests on 17 crystals with gaps over 1.5 eV in r²SCAN, a main entry was typically 15% from the one measured with infrared light and at worst 3 times it, in NaNO₂, and small entries were far rougher."}, "notes": ["The response has local fields but no excitons, and keeps r²SCAN's own gap, which is about 2.7 eV on its k-mesh, though a mesh can miss the band edges.", "d is half of χ⁽²⁾, in Voigt's notation with x, y and z along a, b and c. Symmetry, and Kleinman's at low frequency, gives the entries that aren't listed, and all change sign in the inverted crystal.", "A powder's d is Kurtz and Perry's root mean square over orientations, which ignores phase matching. The largest d is a size, without its sign.", "Miller's ratio is the powder's d over the cube of the mean linear susceptibility.", "The remaining notes are on the crystal's structure and ground state.", "The gap in r²SCAN is typically 20 to 30% too narrow, by our tests."], "caution": "The crystal's structure or ground state is in some doubt; see the notes after the results.", "values": {"powder_d_pm_per_V": 13.9, "largest_d_with_pump_and_harmonic_polarised_alike_pm_per_V": 19.0, "light_polarised_for_that_d": "at θ = 55° from z and φ = −41° from x", "d_pm_per_V": {"d14": 16.3, "d31": -2.51}, "refractive_indices_for_light_polarised": {"across c": 2.317, "along c": 2.312}, "miller_ratio_pm_per_V": 0.168}, "measured": ["Measured: refractive index 2.3 (in the basal plane).", "Measured: refractive index 2.3 (single crystal, at 500 nm, in the basal plane)."], "structure": {"cell": {"a": 5.6, "c": 10.198}, "sites": [["Cd", "2a", 0, 0, 0], ["Ga", "2b", 0, 0, 0.5], ["Ga", "2c", 0, 0.5, 0.25], ["S", "8g", 0.2332, 0.2271, 0.6354]], "relaxed_in": "r²SCAN", "starting_structure": "a measured one from the Crystallography Open Database"}, "ground_state": {"method": "r²SCAN", "program": "dft", "energy_above_hull_meV_per_atom": 0, "magnetic_order": "none"}, "notes_on_the_results": {"notes": ["The remaining notes are on the crystal's structure and ground state.", "Learned potentials relaxed some other structures of this formula and put them higher, and DFT didn't calculate them, so one may still be lower."]}, "run_times": {"this_property": ["r²SCAN DFPT Raman tensors and χ⁽²⁾ with their ground state (7 atoms, 4×4×4 k-mesh, 6×6×6 k-mesh for the density and further k-points of its own for the field's response): 88 s on 16 vCPUs (AMD EPYC)."]}}